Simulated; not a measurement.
{"fragment": "Al(Me-amd)(C2H5)2", "formula": "AlC8H19N2", "abbreviations": {"Me-amd": "N,N'-dimethylacetamidinate, C4H9N2"}, "face": "NiAl(110)", "about": "Part of a network of reactions for the thermal atomic layer deposition of NiAl on itself. The slab was cut from the crystal at rev-vdW-DF2's lattice (a = 2.881 Å), and is 6.2 Å thick, with its lowest 50% of atoms held and Al and Ni outermost. In rev-vdW-DF2 it had the lowest surface energy of 8 endings of 5 low-index faces that aren't polar, each in its smallest cell, at chemical potentials midway between those of the film's equilibria with its two neighbouring solids. In rev-vdW-DF2's tests of this slab with Cl, CO and an adatom, a finer k-mesh than the energies' moved an energy of adsorption by up to 0.02 eV (1.2%), a wider cell (where the site was the same) by 0.01 eV (1.1%), and more held layers by 0.04 eV (2.9%), where the percentages are of those energies' mean size.", "method": "Plane-wave PAW DFT. rev-vdW-DF2 made the structures and vibrations, from starts that learned potentials proposed, and r²SCAN+rVV10, optB88-vdW and RPBE are single points on those structures. optB88-vdW is close kin to rev-vdW-DF2, so their agreement shows little, and RPBE has no dispersion, so it binds large fragments too weakly. A star marks what is adsorbed. Each fragment is alone in its cell on a clean face, where a film that grows is crowded and rough. Energies are electronic, with no zero-point energy unless they say so. The slab is Al56Ni56, with its lowest 56 atoms held, in a cell of 1.64 nm² by 25 Å, with a dipole correction. Its k-mesh is 2×2 shifted for structures and 3×3 for energies, which are extrapolated from a Gaussian smearing of 0.2 eV. Each energy had a search for lower electronic states. rev-vdW-DF2's also tested for a magnet, and the other methods have spin only where it found one. Free molecules and solids were relaxed in rev-vdW-DF2 too, in cells and meshes of their own, and each method has one cutoff for them and the slab. Atoms count as bonded within 1.22 times the sum of their covalent radii plus 0.1 Å, and hollows of different stacking aren't told apart. Wavenumbers are with the slab held still, so by the reduced mass the stretch of a bond to one of its atoms is too low, by up to about half where that atom is much the lighter.", "search": "The learned potential PET-MAD relaxed 112 starts, which were made by docking it at random sites. It then tried 96 changes to the lowest. Another learned potential relaxed 144 more starts. DFT relaxed 4 of the proposed structures.", "known_errors": ["Against 9 binding energies of H, O and small molecules on Ru, Rh and Ir, derived from measurements, the mean absolute error was 0.33 eV (29% of the mean size) in rev-vdW-DF2, 0.49 (43%) in r²SCAN+rVV10, 0.33 (29%) in optB88-vdW and 0.29 (25%) in RPBE. In rev-vdW-DF2, all of them were too strong. RPBE's error is mostly that of NH₃ and two alkanes, which it binds too weakly or not at all. In rev-vdW-DF2, 7 differences between them of over 0.2 eV (0.61 on average) were 25% off, and 100% had the right sign. So rev-vdW-DF2 missed our pass mark (0.2 eV and 25%, with differences under 50% off and 85% right in sign). Trends between faces are barely tested. No measured case had a halogen, a precursor or a large ligand, or was on Mo or a compound.", "In all 26 whole reactions that were checked against tabulated enthalpies (of metal halides, carbonyls and RuO₄), all four methods put the way from the gaseous precursor to the film too far uphill, by a mean 1.6 to 1.9 eV a molecule (47% to 57% of the mean size). Their spread doesn't show this error, and how it's shared among the steps is unknown.", "A random 75 early fragments were searched again, about three times as hard and from another seed. In rev-vdW-DF2 that found a state over 0.1 eV lower (3% of a mean formation energy) in 6 of them, by at most 0.8 eV. The larger ones among them had had about 50 to 65 starts on PET-MAD, where later ones have 112."], "first_starts_that_became_something_else_on_PET-MAD": {"Al(Me-amd)(C2H5)* + C2H5*": 6}, "adsorption_energy_eV": {"reaction": "Al(Me-amd)(C2H5)2(g) → Al(Me-amd)(C2H5)2*", "rev-vdW-DF2": -1.47, "r²SCAN+rVV10": -1.64, "optB88-vdW": -1.56, "RPBE": 0.5, "range": "2.14 eV, 166% of their mean size (0.17 eV without RPBE)", "signs": "differ, but only by RPBE's"}, "formation_energy_eV": {"reaction": "Al(solid) + 8 CH4(g) + 2 NH3(g) → Al(Me-amd)(C2H5)2* + 9.5 H2(g)", "rev-vdW-DF2": 4.67, "r²SCAN+rVV10": 5.37, "optB88-vdW": 4.25, "RPBE": 8.06, "range": "3.81 eV, 68% of their mean size (1.12 eV without RPBE)", "signs": "agree"}, "desorption": {"about": "Whole, by detailed balance with an ideal gas, assuming that every collision sticks with no barrier, on 15 sites a nm². It may react sooner. The adsorbate's atoms vibrate harmonically on a rigid slab, with imaginary modes and those under 50 cm⁻¹ raised to that, which understates the entropy of what is loosely bound.", "°C": [200, 300, 400], "rev-vdW-DF2_zero_point_change_on_adsorbing_eV": 0.07, "free_energy_of_adsorption_at_10_Pa_eV": {"rev-vdW-DF2": [0.25, 0.6, 0.94], "r²SCAN+rVV10": [0.08, 0.43, 0.77], "optB88-vdW": [0.16, 0.51, 0.85]}, "log10_rate_constant_per_s": {"rev-vdW-DF2": [6.5, 9.0, 10.8], "r²SCAN+rVV10": [4.7, 7.5, 9.5], "optB88-vdW": [5.5, 8.2, 10.1], "range": [1.8, 1.5, 1.3]}, "unbound_at_this_structure_or_too_weakly_bound_for_a_rate_in": ["RPBE"]}, "in_rev-vdW-DF2": {"bonded": "Al to 2 Al and 2 Ni; N to 1 Al (×2)", "bonds_to_the_slab_Å": {"Al1–Ni(s)": [2.56, 2.91], "Al1–Al(s)": [2.92, 3.07], "N20–Al(s)": [2.15], "N26–Al(s)": [2.01]}, "own_bonds_Å": {"Al1–C2": 2.02, "C2–C5": 1.54, "Al1–C9": 2.01, "C9–C12": 1.53, "Al1–N20": 2.1, "C16–N20": 1.48, "N20–C21": 1.38, "C21–C22": 1.5, "C21–N26": 1.32, "N26–C27": 1.47}, "bader_charge_e": -0.34, "bader_charges_e": {"Al1": 2.06, "C2": -0.62, "C5": 0.02, "C9": -0.61, "C12": 0.03, "C16": 0.29, "N20": -1.43, "C21": 0.98, "C22": 0.01, "N26": -1.33, "C27": 0.31}, "work_function_eV": {"clean": 4.87, "with_it": 4.11}, "d_band_centre_of_the_bonded_atoms_when_clean_eV": -1.54, "largest_move_of_a_slab_atom_Å": 0.24, "wavenumbers_cm-1": "35 53 69 79 99 104 113 120 130 136 150 158 171 187 201 210 217 225 241 259 297 302 320 365 384 431 507 512 546 556 587 603 623 802 889 894 920 932 936 969 975 997 1014 1079 1087 1100 1111 1134 1139 1150 1206 1213 1295 1348 1351 1360 1374 1392 1395 1399 1407 1418 1429 1435 1441 1442 1447 1449 1450 1459 1529 2882 2892 2897 2911 2915 2924 2943 2948 2953 2957 2958 2975 2976 2983 2995 3004 3009 3016 3083", "poses_and_their_eV_above_it_on_the_structures_mesh": [["Al to 2 Al and 2 Ni; N to 1 Al (×2)", 0.0], ["Al to 2 Al and 2 Ni; N to 1 Al (×2)", 0.02], ["Al to 1 Al and 2 Ni; N to 1 Al; N to 1 Ni", 0.15]], "structure_Å": "Al1 0.00 0.00 2.17; C2 -0.95 -1.43 3.22; H3 -1.25 -0.93 4.17; H4 -1.89 -1.77 2.76; C5 -0.06 -2.63 3.55; H6 -0.56 -3.35 4.21; H7 0.88 -2.33 4.04; H8 0.24 -3.19 2.64; C9 1.69 0.45 3.16; H10 2.34 -0.45 3.05; H11 2.25 1.27 2.68; C12 1.46 0.74 4.65; H13 0.85 1.64 4.80; H14 0.94 -0.09 5.15; H15 2.41 0.90 5.19; C16 -2.56 1.31 2.96; H17 -2.44 1.20 4.04; H18 -3.34 2.06 2.74; H19 -2.90 0.35 2.56; N20 -1.28 1.66 2.29; C21 -0.64 2.78 2.78; C22 -1.26 3.51 3.94; H23 -1.29 2.90 4.85; H24 -0.74 4.45 4.15; H25 -2.30 3.75 3.67; N26 0.45 3.22 2.19; C27 1.30 4.18 2.92; H28 0.99 5.22 2.75; H29 1.32 3.96 3.99; H30 2.33 4.07 2.55; Al(s) 0.91 -1.92 -0.05; Al(s) -1.51 1.50 0.16; Ni(s) 0.83 0.53 -0.20; Ni(s) -1.42 -1.01 -0.17; Al(s) 0.88 3.06 0.23"}, "run_times": ["a search for a fragment's poses with the learned potential PET-MAD (142 atoms): 1,498 s on 16 vCPUs (AMD EPYC).", "relaxations with a learned potential, and not DFT (142 atoms): 42 s on one shared H100.", "rev-vdW-DF2 relaxation of a slab, 5 runs (112 to 142 atoms): 39 to 519 s each on 16 vCPUs (AMD EPYC).", "rev-vdW-DF2 single point on a slab, with a search for lower electronic states, 3 runs (112 to 142 atoms): 30 to 980 s each on 16 vCPUs (AMD EPYC, Intel Xeon).", "r²SCAN+rVV10 single point on a slab, with a search for lower electronic states, 2 runs (112 to 142 atoms): 181 to 377 s each on 16 vCPUs (AMD EPYC).", "optB88-vdW single point on a slab, with a search for lower electronic states, 2 runs (112 to 142 atoms): 49 to 271 s each on 16 vCPUs (AMD EPYC, Intel Xeon).", "RPBE single point on a slab, with a search for lower electronic states, 2 runs (112 to 142 atoms): 39 to 141 s each on 16 vCPUs (AMD EPYC).", "rev-vdW-DF2 force constants of an adsorbate by finite differences in the DFT code, 5 runs (142 atoms): 1,093 to 2,547 s each on 16 vCPUs (AMD EPYC, Intel Xeon)."]}